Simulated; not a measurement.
{"material": "amorphous C₈₀Si₂₀ at 3.101 g/cm³", "nominal_atomic_percent": {"C": 80.0, "Si": 20.0}, "how_its_cells_were_made": "Learned potentials (NEPs) cooled 6 melts of about 100 atoms (starting temperature 4600 to 5400 K) at 10 to 170 K/ps, at the stated density. Of several coolings of each, the amorphous one of lowest energy was annealed by the learned potential PET-MAD. The amorphous ones were 6 from NEP89. VASP, in r²SCAN+rVV10 without spin, then relaxed each glass's atoms at 0 K. Springs hindered gas molecules from forming while it was hot. The density is an input. So fast a quench leaves far more dangling bonds than a real film has, and the composition may really crystallise or unmix.", "cell": "Number 6 of 6. One cell's values scatter about the glass's.", "atoms_in_the_cell": {"C": 80, "Si": 20}, "structure": {"method": "A learned potential's quench, last relaxed in r²SCAN+rVV10 by our DFT code.", "cubic_cell_side_angstrom": 9.342, "positions_angstrom": {"C": [[3.6, 7.13, 1.16], [4.45, 9.33, 5.18], [9.02, 2.71, 6.64], [0.18, 2.27, 2.24], [3.51, 7.22, 3.61], [8.28, 0.03, 7.27], [7.85, 0.32, 1.57], [8.85, 7.03, 6.24], [5.56, 4.85, 0.73], [1.79, 1.44, 4.21], [8.87, 7.23, 7.85], [2.46, 5.25, 2.5], [8.15, 4.84, 8.65], [7.6, 6.66, 2.14], [1.16, 0.38, 5.22], [2.82, 4.91, 4.02], [3.6, 3.57, 4.32], [4.55, 5.27, 9.04], [5.21, 3.32, 7.59], [8.74, 6.11, 8.89], [8.58, 1.24, 2.46], [0.97, 2.34, 6.79], [4.65, 2.64, 6.41], [3.03, 2.16, 4.79], [3.08, 2.96, 1.94], [2.81, 0.74, 6.87], [3.22, 2.15, 6.31], [3.2, 8.78, 6.04], [4.54, 4.59, 7.84], [3.83, 6.29, 5.99], [3.35, 0.67, 8.27], [1.06, 7.01, 5.79], [7.83, 6.09, 5.62], [2.48, 2.96, 8.58], [1.8, 3.93, 0.16], [4.57, 3.93, 5.56], [8.46, 3.57, 5.6], [5.91, 4.69, 5.3], [7.36, 4.41, 7.57], [6.62, 3.18, 7.87], [2.32, 8.25, 3.72], [9.2, 8.39, 3.55], [7.94, 8.37, 8.3], [1.3, 0.89, 6.72], [3.25, 8.72, 8.91], [8.71, 9.17, 0.38], [3.41, 6.17, 4.63], [3.79, 4.9, 6.57], [3.61, 6.35, 2.36], [2.92, 0.44, 1.82], [0.87, 7.98, 7.99], [2.22, 3.1, 7.06], [1.48, 5.27, 8.97], [2.44, 4.06, 1.52], [1.76, 7.01, 7.14], [3.89, 6.56, 9.26], [0.98, 7.77, 3.05], [3.67, 7.57, 8.28], [9.18, 0.08, 4.6], [8.69, 1.33, 3.93], [0.23, 3.82, 4.49], [8.23, 3.82, 0.43], [9.31, 1.0, 8.95], [6.24, 4.65, 3.82], [9.13, 4.77, 3.38], [0.61, 6.13, 0.49], [1.79, 5.59, 7.71], [2.99, 1.82, 9.11], [6.74, 3.25, 3.33], [1.94, 8.42, 5.17], [4.14, 3.32, 2.9], [0.44, 0.14, 7.65], [7.45, 4.66, 6.08], [2.95, 8.51, 0.97], [3.28, 7.45, 6.86], [2.71, 0.38, 3.3], [0.58, 2.33, 3.77], [3.94, 1.0, 4.17], [3.01, 1.67, 1.21], [2.3, 4.58, 6.73]], "Si": [[7.87, 1.73, 7.71], [7.67, 5.8, 3.74], [4.96, 4.96, 2.47], [7.44, 8.28, 2.8], [7.89, 8.61, 5.68], [5.72, 1.11, 6.06], [5.29, 1.93, 3.02], [0.71, 6.01, 2.33], [7.36, 2.29, 4.77], [5.31, 0.39, 8.32], [6.21, 7.66, 8.16], [0.37, 2.65, 0.41], [6.45, 3.24, 0.37], [8.23, 3.7, 2.24], [1.41, 5.12, 5.2], [5.34, 8.03, 4.15], [0.97, 7.99, 0.52], [6.85, 6.27, 0.57], [6.13, 1.08, 1.06], [5.97, 6.58, 5.84]]}}, "density": {"method": "It's an input.", "g_per_cm3": 3.1}, "pressure": {"method": "The static pressure at that density, in r²SCAN+rVV10 by our DFT code.", "known_error": "It was within 1.5 GPa of VASP's in 19 films. It depends on the quench, and isn't a prediction of a deposited film's stress.", "gpa": 6.3}, "thermal_conductivity": {"method": "Calculated by the harmonic theory of Allen and Feldman, in r²SCAN+rVV10 without spin, by our plane-wave PAW DFT code. That relaxed the cell's atoms again at its volume, to 0.003 eV/Å, and found its force constants by perturbation theory, at 500 eV and the k-point (¼, ¼, ¼). They were interpolated to 4×4×4 wavevectors. The long-ranged forces of the Born charges are left out in this cell, where the filled and empty levels at that k-point, which may be a defect's, lie within 0.5 eV, and the levels there are smeared by 0.05 eV. A mode's diffusivity sums its couplings to the others by the heat flux, and we gave that sum's delta function a Gaussian's standard deviation of 2.5 meV, which is four spacings of the lower half of the modes. The modes have Bose–Einstein statistics, and the structure is frozen at every temperature. Anharmonicity, the long free paths of sound waves, any electrons' heat and a film's interfaces are left out.", "known_error": "It failed its check, and can read far too low. For 17 films of silicon nitride, silicon and carbon at room temperature, it gave a median 0.7 of the measured value, and 0.4 to 1.0 for eight in ten. It told them apart no better than one constant does. Hydrogenated silicon came out at a third of the measured value, and a bulk diamond-like carbon at under a tenth. Three carbon films read 0.8 to 1.5 at room temperature, and 0.4 to 0.9 at 100 K.", "cautions": ["Some of these results are doubtful; see the notes after them."], "at_300_k_w_per_m_k": 1.4, "along_x_y_and_z_at_300_k_w_per_m_k": [0.96, 1.59, 1.64], "by_temperature_w_per_m_k": {"100 K": 0.39, "150 K": 0.692, "200 K": 0.968, "250 K": 1.2, "300 K": 1.4, "400 K": 1.68, "500 K": 1.85, "600 K": 1.97}, "notes_on_the_results": {"cautions": ["In this cell, halving or doubling the Gaussian changes the value at 100 K by 25%."]}}, "run_times": ["r²SCAN+rVV10 relaxation, perturbation theory and Allen–Feldman sums in our DFT code (100 atoms): 341 s on 16 vCPUs (AMD EPYC)."]}